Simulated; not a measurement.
{"formula": "ZnSb2F8", "space_group": "C2/m", "property": "Seebeck coefficient against doping and temperature", "of": {"carriers": "electrons"}, "method": {"name": "Boltzmann equation at a constant relaxation time, on r²SCAN's bands with spin–orbit coupling and without rVV10", "program": "The DFT code and BoltzTraP2 26.3.1", "known_error": "In our only tests with gaps over 1 eV in r²SCAN, on three oxides and TiCoSb, whose gaps reach 2.2 eV, it fell short of all 14 measured coefficients, typically by a third."}, "notes": ["BoltzTraP2 interpolated the bands from 402 k-points that symmetry leaves distinct, and misses further points near the edges by about 1 meV.", "Each mass is that of one parabolic band with as many electrons and the same conductivity or Seebeck coefficient.", "The values without an axis are for grains of all orientations side by side. In so low a symmetry the axes are the conductivity's principal ones, which are found anew at each doping and temperature.", "While one sign of carrier conducts, the coefficient depends on how the relaxation time changes with energy, and not on its length. The second set of values has scattering in proportion to the density of states, which in doped crystals missed measurements by more, nearly always falling short, and sometimes had the wrong sign.", "Doping only moves the Fermi level in the static crystal's bands, which is crude at 10²¹ per cm³. Phonon drag and polarons are left out, and whether the crystal can be so doped or so heated isn't calculated.", "The remaining notes are on the crystal's structure and ground state.", "The gap of a halide in r²SCAN+rVV10 is typically 25 to 35% too narrow, by our tests."], "caution": "Some of these results are doubtful; see the notes after them.", "structure": {"cell": {"a": 9.212, "b": 6.92, "c": 5.092, "beta": 107.15}, "sites": [["Zn", "2a", 0, 0, 0], ["Sb", "4i", 0.337, 0, 0.688], ["F", "4i", 0.1293, 0, 0.7305], ["F", "4i", 0.3919, 0, 0.0964], ["F", "8j", 0.142, 0.1985, 0.229]], "relaxed_in": "r²SCAN+rVV10", "starting_structure": "a calculated one from the Alexandria database"}, "values": {"net_doping_per_cm3": [1e+18, 1e+19, 1e+20, 1e+21], "seebeck_coefficient_microvolt_per_K": {"300 K": [-605, -408, -220, -88], "600 K": [-712, -514, -319, -144], "900 K": [-763, -564, -367, -178]}, "seebeck_coefficient_with_scattering_by_density_of_states_microvolt_per_K": {"300 K": [-539, -342, -157, -32], "600 K": [-637, -439, -245, -85], "900 K": [-698, -500, -304, -127]}, "seebeck_coefficient_by_axis_microvolt_per_K": {"best conducting": {"300 K": [-607, -410, -222, -84], "600 K": [-709, -511, -316, -138], "900 K": [-756, -558, -361, -170]}, "second": {"300 K": [-599, -402, -213, -82], "600 K": [-703, -505, -310, -139], "900 K": [-757, -559, -362, -175]}, "third": {"300 K": [-618, -421, -235, -121], "600 K": [-751, -553, -359, -182], "900 K": [-802, -603, -406, -212]}}, "conductivity_over_relaxation_time_1e18_per_ohm_m_s": {"300 K": [0.024, 0.24, 2.4, 21], "600 K": [0.021, 0.21, 2.1, 19], "900 K": [0.018, 0.18, 1.8, 16]}, "conductivity_over_relaxation_time_by_axis_1e18_per_ohm_m_s": {"best conducting": {"300 K": [0.041, 0.41, 4.0, 35], "600 K": [0.035, 0.35, 3.5, 31], "900 K": [0.03, 0.3, 2.9, 26]}, "second": {"300 K": [0.026, 0.26, 2.5, 19], "600 K": [0.021, 0.21, 2.0, 17], "900 K": [0.017, 0.17, 1.7, 15]}, "third": {"300 K": [0.0065, 0.065, 0.64, 6.9], "600 K": [0.0069, 0.07, 0.7, 7.5], "900 K": [0.0072, 0.072, 0.72, 7.3]}}, "fermi_level_above_the_conduction_band_bottom_eV": {"300 K": [-0.12, -0.06, 0.01, 0.13], "600 K": [-0.29, -0.18, -0.05, 0.1], "900 K": [-0.5, -0.32, -0.14, 0.06]}, "conductivity_mass_in_electron_masses": {"300 K": [1.2, 1.2, 1.2, 1.4], "600 K": [1.3, 1.3, 1.4, 1.5], "900 K": [1.6, 1.6, 1.6, 1.7]}, "seebeck_mass_in_electron_masses": {"300 K": [2.4, 2.4, 2.4, 3.1], "600 K": [2.7, 2.7, 2.7, 2.9], "900 K": [2.7, 2.7, 2.7, 2.6]}, "highest_power_factor_over_relaxation_time_1e10_W_per_m_K2_s": {"300 K": 16, "600 K": 39, "900 K": 51}, "doping_at_that_power_factor_per_cm3": {"300 K": 1e+21, "600 K": 9e+20, "900 K": 1e+21}, "seebeck_coefficient_at_that_power_factor_microvolt_per_K": {"300 K": -88, "600 K": -152, "900 K": -178}, "with_a_coefficient_of_at_least_100_microvolt_per_K": {"highest_power_factor_over_relaxation_time_1e10_W_per_m_K2_s": {"300 K": 16}, "doping_at_that_power_factor_per_cm3": {"300 K": 7e+20}, "seebeck_coefficient_at_that_power_factor_microvolt_per_K": {"300 K": -102}}, "gap_of_these_bands_eV": 4.79}, "ground_state": {"method": "r²SCAN+rVV10", "program": "dft", "energy_above_hull_meV_per_atom": 24, "magnetic_order": "none"}, "notes_on_the_results": {"notes": ["The bands have a gap of 4.79 eV, against a gap of 4.83 eV without spin–orbit coupling.", "Within 0.3 eV of their bottom, the conduction bands have minima at a point near k = (0, 0.53, 0) (2 valleys) and at the zone-boundary point k = (0, 0, 0.5) (one valley, 0.29 eV higher). Here k is in the reciprocal axes of the conventional cell. Valleys with a barrier of under 15 meV between them count as one.", "The highest power factor is sought among the dopings of 10¹⁷ to 10²¹ per cm³ that give the coefficient the carriers' own sign, and leave the Fermi level within 0.5 eV of the gap. At 300 and 900 K it is still rising at one of those limits. At 300 K its coefficient is under 100 μV/K in size, so the carriers' own conduction of heat would leave a poor thermoelectric."]}, "run_times": {"this_property": ["r²SCAN single point, 2 runs (11 atoms): 4 s (60 k-points) and 18 s (256 k-points) on 4 vCPUs (Intel Xeon).", "r²SCAN single point with band energies, 3 runs (11 atoms, 60 k-points): from 10 s (bands at 15 k-points) to 13 s (bands at 38 k-points) on 4 vCPUs (Intel Xeon), summing to 36 s.", "r²SCAN+SOC single point with band energies, 3 runs (11 atoms, 60 k-points): from 13 s (bands at 64 k-points) to 41 s (bands at 300 k-points) on 16 vCPUs (AMD EPYC), summing to 68 s.", "BoltzTraP2, band interpolation and Boltzmann transport (11 atoms, 5 bands, 402 irreducible k-points): 6 s on 4 vCPUs (AMD EPYC).", "BoltzTraP2, band interpolation and search for valleys (11 atoms, 5 bands, 402 irreducible k-points): 4 s on 4 vCPUs (AMD EPYC).", "Together these used 23 vCPU-minutes."]}}